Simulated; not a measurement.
{"material": "amorphous Si₇₆Al₂₄ oxynitride with 18% N", "nominal_atomic_percent": {"Al": 8.81, "N": 11.39, "O": 51.91, "Si": 27.89}, "how_its_cells_were_made": "The learned potential PET-MAD-S 1.6 cooled 6 melts of about 99 atoms (starting temperature 4100 to 4400 K) at 90 to 97 K/ps, with its pressure corrected to DFT's, to 45% of their starting temperature, and then to 300 K in a few ps. VASP, in r²SCAN+rVV10 without spin, then relaxed each glass's atoms and volume at 0 K. Springs kept the hot anions from pairing. So fast a quench leaves more disorder than a real glass has, and the composition may really crystallise or unmix.", "cells": 6, "density": {"method": "The volume that VASP's r²SCAN+rVV10 gave after the learned potential's quench.", "known_error": "It was 4% from the measured density (root mean square) in 45 oxide glasses and dense films.", "g_per_cm3": 2.56}, "thermal_conductivity": {"method": "Calculated by the harmonic theory of Allen and Feldman, in r²SCAN+rVV10 without spin, by our plane-wave PAW DFT code. That relaxed each cell's atoms again at its volume, to 0.003 eV/Å, and found its force constants by perturbation theory, at 500 eV and Γ. They were interpolated to 4×4×4 wavevectors, with the long-ranged forces of the Born charges. A mode's diffusivity sums its couplings to the others by the heat flux, and we gave that sum's delta function a Gaussian's standard deviation of 1.5 to 1.6 meV, which is four spacings of the lower half of the modes. The modes have Bose–Einstein statistics, and the structure is frozen at every temperature. Anharmonicity, the long free paths of sound waves, any electrons' heat and a film's interfaces are left out.", "known_error": "It usually reads low, and it failed its check on films. For about 55 bulk oxide glasses at room temperature, it gave a median 0.8 of the measured value, and 0.65 to 1.1 for eight in ten. About a quarter of those were measured as diffusivities, which we multiplied by our own heat capacities. For 19 oxide and nitride films the median was 0.8 too, but that range was 0.5 to 1.6, and it predicted the changes between one laboratory's films no better than assuming none. In–Zn and In–Ga–Zn oxides read 0.45 to 0.75, and no oxide of Hf or Zr could be checked. Other temperatures are nearly unchecked, and the cold values can be much lower still, as Si₃N₄'s was at 100 K.", "numerical_tests": "In tests on three to fourteen oxide cells each, other k-points, a higher cutoff or HSE06 moved the value at 300 K by under 2%. Twice the atoms moved Al₂O₃'s by 2%, and SiO₂'s by −1 ± 8%. VASP's force constants, with our own sum, agreed within 3% in two cells.", "at_300_k_w_per_m_k": 1.02, "its_standard_error_over_the_cells": 0.03, "by_cell_at_300_k_w_per_m_k": {"1": 1.12, "2": 1.01, "3": 0.948, "4": 0.99, "5": 1.07, "6": 0.975}, "thermal_diffusivity_at_300_k_mm2_per_s": 0.539, "by_temperature_w_per_m_k": {"100 K": 0.454, "150 K": 0.667, "200 K": 0.821, "250 K": 0.934, "300 K": 1.02, "400 K": 1.14, "500 K": 1.21, "600 K": 1.25}}, "minimum_thermal_conductivity": {"method": "Cahill and Pohl's formula, for comparison, with the speeds of sound from Voigt's averages of VASP's r²SCAN+rVV10 elastic constants. For those a learned potential proposed how the ions follow a strain.", "known_error": "For about 75 oxides and nitrides, the value at 300 K was a median 1.0 times the measured one, and 0.7 to 1.6 for eight in ten. Such cells' Young's moduli average about a fifth under the measured ones, so the speeds are probably a tenth low.", "longitudinal_and_transverse_speeds_km_per_s": [7.09, 4.08], "at_300_k_w_per_m_k": 1.2, "at_high_temperature_w_per_m_k": 1.5}, "thermodynamics": {"method": "Our harmonic sums over the same r²SCAN+rVV10 modes of our DFT code, at constant volume.", "known_error": "They weren't checked against measurements. They leave out anharmonicity, expansion, the glass transition and the configurational entropy.", "heat_capacity_j_per_g_k": {"100 K": 0.237, "150 K": 0.394, "200 K": 0.529, "250 K": 0.643, "300 K": 0.738, "400 K": 0.881, "500 K": 0.977, "600 K": 1.04}, "vibrational_entropy_at_300_k_j_per_k_and_mole_of_atoms": 13.1, "zero_point_energy_mev_per_atom": 103.0}, "vibrations": {"method": "Our sums over the same harmonic r²SCAN+rVV10 modes and Allen–Feldman diffusivities of our DFT code, with the cells pooled. A participation ratio is 1 where all atoms share a mode's energy equally.", "known_error": "They weren't checked against measurements. In four cells of various glasses, VASP's wavenumbers agreed within about 5 cm⁻¹ (root mean square). So small a cell describes the lowest band poorly, and overstates a localised mode's participation ratio.", "columns": ["per cent of the modes", "their mean diffusivity in mm²/s", "per cent of the conductivity at 300 K", "their mean participation ratio at Γ", "per cent of the infrared intensity at Γ, by the Born charges of every cell"], "by_wavenumber_per_cm": {"0 to 100": [3.8, 1.085, 12.6, 0.41, 0.2], "100 to 200": [11.1, 0.771, 25.4, 0.49, 0.7], "200 to 300": [13.0, 0.635, 22.9, 0.47, 2.0], "300 to 400": [13.3, 0.509, 16.9, 0.48, 5.0], "400 to 500": [11.3, 0.373, 9.1, 0.46, 9.1], "500 to 600": [7.1, 0.331, 4.3, 0.39, 5.0], "600 to 700": [6.8, 0.347, 3.5, 0.35, 6.0], "700 to 800": [8.1, 0.269, 2.6, 0.3, 7.7], "800 to 900": [5.8, 0.162, 0.9, 0.18, 11.9], "900 to 1000": [5.0, 0.145, 0.5, 0.11, 18.1], "1000 to 1100": [7.6, 0.198, 0.8, 0.17, 21.0], "1100 to 1200": [5.7, 0.262, 0.6, 0.16, 10.9], "1200 to 1300": [1.5, 0.159, 0.1, 0.07, 2.3], "1400 to 1500": [0.1, 0.026, 0.0, 0.02, 0.2]}}, "dielectric_response": {"method": "Perturbation theory in r²SCAN+rVV10 by our DFT code, on a shifted 2×2×2 mesh, with the ions' part from the harmonic modes at Γ. One soft mode can dominate that part in a cell, so these are medians over every cell.", "known_error": "These weren't themselves checked against measurements. In 356 oxide cells both constants were a median 2% above those of a method in VASP, whose static constant erred by about 25% against measured oxides. That one was 1.6 to 1.8 times too high for five of nine films with much La or Zr, and only 0.4 to 0.6 of the four highest measured constants, those of Nb₂O₅, SrTa₂O₆, LaLuO₃ and a bismuth borate.", "electronic_dielectric_constant": 2.57, "static_dielectric_constant": 5.54, "mean_born_charges_e": {"Al": 2.71, "N": -2.02, "O": -1.72, "Si": 3.18}}, "run_times": ["r²SCAN+rVV10 relaxation, perturbation theory with a field and Allen–Feldman sums in our DFT code, 6 runs (98 to 101 atoms): 363 to 475 s each on 16 vCPUs (AMD EPYC)."]}